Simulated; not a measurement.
{"formula": "In2Se3", "space_group": "I4_1md", "property": "effective masses", "method": {"name": "r²SCAN+rVV10 without spin–orbit coupling or phonons, as the bare bands' conductivity masses, averaged over each edge's carriers at 300 K", "program": "The DFT code and BoltzTraP2 26.3.1", "known_error": "In our tests against HSE06 with spin–orbit coupling, r²SCAN's mean masses were 8% off for the electrons of 12 semiconductors and 13% off for the holes of nine, which were mostly too light."}, "notes": ["A carrier's mass is the harmonic mean over directions.", "The distance to the next band is the least at one k-point, among the states within 0.1 eV of the edge.", "Spin–orbit coupling on its heavy atoms can change the masses markedly.", "Spin–orbit coupling splits a degenerate valence top, and can make the holes' density-of-states mass lighter.", "The remaining notes are on the crystal's structure and ground state.", "The gap in r²SCAN+rVV10 is typically 20 to 30% too narrow, by our tests."], "caution": "The crystal's structure or ground state is in some doubt; see the notes after the results.", "values": {"electron_mass_mₑ": 0.24, "electron_masses_by_direction_mₑ": {"in the ab plane": 0.23, "along c": 0.25}, "electron_density_of_states_mass_mₑ": 0.23, "effective_density_of_conduction_states_at_300_K_per_cm3": 2.7e+18, "conduction_bottom_at": "Γ", "distance_to_the_next_conduction_band_eV": 0.83, "hole_mass_mₑ": 1.1, "hole_masses_by_direction_mₑ": {"in the ab plane": 0.85, "along c": 2.8}, "hole_density_of_states_mass_mₑ": 2.0, "effective_density_of_valence_states_at_300_K_per_cm3": 7.4e+19, "valence_top_at": "Γ", "distance_to_the_next_valence_band_eV": 0.0}, "measured": ["Measured on In2Se3 (phase not stated): electron mass 0.24 m_e."], "structure": {"cell": {"a": 7.512, "c": 11.767}, "sites": [["In", "8b", 0, 0.2358, 0], ["Se", "4a", 0, 0, 0.616], ["Se", "8b", 0, 0.2417, 0.2204]], "relaxed_in": "r²SCAN+rVV10", "starting_structure": "a calculated one from the Alexandria database"}, "ground_state": {"method": "r²SCAN+rVV10", "program": "dft", "energy_above_hull_meV_per_atom": 46, "magnetic_order": "none"}, "notes_on_the_results": {"notes": ["Two bands meet at the valence top.", "The remaining notes are on the crystal's structure and ground state.", "The crystal lies 46 meV per atom above another structure of this formula, one built by analogy with a form of In₂S₃, in space group I4_1/amd.", "Another structure of this formula, a measured one (COD 2106380) in space group P6_1, lies 42 meV per atom below the crystal."]}, "run_times": {"this_property": ["r²SCAN+rVV10 single point with band energies, 2 runs (10 atoms, 3×3×3 k-mesh): 8 s (bands at 1 k-point) and 19 s (bands at 27 k-points) on 4 vCPUs (AMD EPYC).", "r²SCAN+rVV10 single point with band energies, 5 runs (10 atoms, 3×3×3 k-mesh): from 17 s (bands at 115 k-points) to 30 s (bands at 320 k-points) on 16 vCPUs (AMD EPYC), summing to 1.9 min.", "BoltzTraP2, band interpolation and Boltzmann transport (10 atoms, 3 bands, 407 irreducible k-points): 11 s on 4 vCPUs (AMD EPYC).", "Together these used 34 vCPU-minutes."]}}